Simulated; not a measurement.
{"series": "Crystals in I4/mmm with 1 Pd and 2 X in the primitive cell: Hall coefficients", "what_changes": "the element X, and at times its site or the structure's type", "about": "These values are gathered from the members' own records, and the series may have further members that aren't given here. A pair of members is compared in the methods that have both. The methods disagree on it if two put it in opposite orders, each by more than any stated margin, and it's otherwise too close to tell if one is within that margin. Signs are counted likewise. A percentage is null where the mean size is within the margin. Agreement between methods doesn't show that they're right.", "quantities": [{"quantity": "the mean weak-field Hall coefficient at 295 K, for equal mean free paths, in 1e-10 m³/C", "methods_and_checks": ["Plane-wave PAW DFT, on perfect crystals at zero pressure, some of which may really be disordered, or stable only at another pressure or temperature. The main method is r²SCAN. Every method takes the main one's 0 K lattice. The transport is semiclassical, and the scattering isn't calculated: all states are assumed to have equal paths. The mean is a third of the Hall tensor's trace, and is negative for electrons. Our Hall coefficients missed their lab check, which was fixed beforehand for equal paths. In 15 nonmagnetic compounds at room temperature, two of them silicides and none an aluminide, the main method's differed from the measured ones by a median 59%, with one sign wrong, and 5 of 14 elements' signs were wrong too. For equal times the compounds' differed by 57%, with no sign wrong. With the phonons' own scattering they differed by 39%, with no sign wrong, in the 14 that gave a value. Most of the measurements are of films or were read off figures, and three doubtful ones were left out. Other studies of three of our worst misses, which we looked for only afterwards, differ from those used by up to tenfold and lie nearer to ours, so these figures may overstate our errors up to twofold."], "members": [{"member": "Ti2Pd (I4/mmm)", "note": "In HSE06 the program warned of a possible lower state, with a gap or unpaired spins, though true metals can get that warning too. None was searched for. In r²SCAN its bands' parts of the mean Hall coefficient for equal paths nearly cancel, so unequal scattering could change even its sign.", "r²SCAN": 0.316, "PBEsol": 0.205, "LAK": 0.385, "HSE06": 0.57, "r²SCAN with spin–orbit coupling": 0.326}, {"member": "Zr2Pd (I4/mmm)", "note": "In HSE06 the program warned of a possible lower state, with a gap or unpaired spins, though true metals can get that warning too. None was searched for.", "r²SCAN": 1.37, "PBEsol": 1.29, "LAK": 1.41, "HSE06": 1.57, "r²SCAN with spin–orbit coupling": 1.37}, {"member": "Hf2Pd (I4/mmm)", "note": "In HSE06 the program warned of a possible lower state, with a gap or unpaired spins, though true metals can get that warning too. None was searched for.", "r²SCAN": 1.36, "PBEsol": 1.3, "LAK": 1.4, "HSE06": 1.46, "r²SCAN with spin–orbit coupling": 1.29}, {"member": "PdBi2 (I4/mmm)", "note": "Dispersion may matter to its structure, and was left out, so any weakly bound layers or chains may lie too far apart. Its lattice has imaginary harmonic phonons at 295 K in r²SCAN, of up to 1i meV. Whether the real crystal keeps this structure wasn't calculated.", "r²SCAN": -2.47, "PBEsol": -2.4, "LAK": -2.51, "HSE06": -2.46, "r²SCAN with spin–orbit coupling": -5.39}], "agreement": {"margin": 0.05, "all methods": {"on_each_member's_sign": {"agree": 4, "disagree": 0}, "on_each_pair's_order": {"agree": 5, "disagree": 0, "too_close_to_tell": 1}}, "PBEsol against r²SCAN": {"on_each_member's_sign": {"agree": 4, "disagree": 0}, "on_each_pair's_order": {"agree": 5, "disagree": 0, "too_close_to_tell": 1}, "mean_difference": -0.0452, "mean_absolute_difference_as_percent_of_the_mean_size": 5.8, "mean_absolute_difference_in_changes_between_members_as_percent_of_their_mean_size": 4.5}, "LAK against r²SCAN": {"on_each_member's_sign": {"agree": 4, "disagree": 0}, "on_each_pair's_order": {"agree": 5, "disagree": 0, "too_close_to_tell": 1}, "mean_difference": 0.0273, "mean_absolute_difference_as_percent_of_the_mean_size": 3.4, "mean_absolute_difference_in_changes_between_members_as_percent_of_their_mean_size": 2.6}, "HSE06 against r²SCAN": {"on_each_member's_sign": {"agree": 4, "disagree": 0}, "on_each_pair's_order": {"agree": 5, "disagree": 0, "too_close_to_tell": 1}, "mean_difference": 0.141, "mean_absolute_difference_as_percent_of_the_mean_size": 10.2, "mean_absolute_difference_in_changes_between_members_as_percent_of_their_mean_size": 6.6}, "r²SCAN with spin–orbit coupling against r²SCAN": {"on_each_member's_sign": {"agree": 4, "disagree": 0}, "on_each_pair's_order": {"agree": 5, "disagree": 0, "too_close_to_tell": 1}, "mean_difference": -0.745, "mean_absolute_difference_as_percent_of_the_mean_size": 54.4, "mean_absolute_difference_in_changes_between_members_as_percent_of_their_mean_size": 70.5}}}, {"quantity": "the mean weak-field Hall coefficient at 295 K, for equal relaxation times, in 1e-10 m³/C", "methods_and_checks": ["Plane-wave PAW DFT, on perfect crystals at zero pressure, some of which may really be disordered, or stable only at another pressure or temperature. The main method is r²SCAN. Every method takes the main one's 0 K lattice. The transport is semiclassical, and the scattering isn't calculated: all states are assumed to have equal times. The mean is a third of the Hall tensor's trace, and is negative for electrons. Our Hall coefficients missed their lab check, which was fixed beforehand for equal paths. In 15 nonmagnetic compounds at room temperature, two of them silicides and none an aluminide, the main method's differed from the measured ones by a median 59%, with one sign wrong, and 5 of 14 elements' signs were wrong too. For equal times the compounds' differed by 57%, with no sign wrong. With the phonons' own scattering they differed by 39%, with no sign wrong, in the 14 that gave a value. Most of the measurements are of films or were read off figures, and three doubtful ones were left out. Other studies of three of our worst misses, which we looked for only afterwards, differ from those used by up to tenfold and lie nearer to ours, so these figures may overstate our errors up to twofold."], "members": [{"member": "Ti2Pd (I4/mmm)", "note": "In HSE06 the program warned of a possible lower state, with a gap or unpaired spins, though true metals can get that warning too. None was searched for. In r²SCAN its bands' parts of the mean Hall coefficient for equal paths nearly cancel, so unequal scattering could change even its sign.", "r²SCAN": 0.212, "PBEsol": 0.053, "LAK": 0.35, "HSE06": 0.517, "r²SCAN with spin–orbit coupling": 0.232}, {"member": "Zr2Pd (I4/mmm)", "note": "In HSE06 the program warned of a possible lower state, with a gap or unpaired spins, though true metals can get that warning too. None was searched for.", "r²SCAN": 0.519, "PBEsol": 0.371, "LAK": 0.588, "HSE06": 0.765, "r²SCAN with spin–orbit coupling": 0.524}, {"member": "Hf2Pd (I4/mmm)", "note": "In HSE06 the program warned of a possible lower state, with a gap or unpaired spins, though true metals can get that warning too. None was searched for.", "r²SCAN": 0.87, "PBEsol": 0.732, "LAK": 1.04, "HSE06": 0.981, "r²SCAN with spin–orbit coupling": 0.591}, {"member": "PdBi2 (I4/mmm)", "note": "Dispersion may matter to its structure, and was left out, so any weakly bound layers or chains may lie too far apart. Its lattice has imaginary harmonic phonons at 295 K in r²SCAN, of up to 1i meV. Whether the real crystal keeps this structure wasn't calculated.", "r²SCAN": -1.26, "PBEsol": -1.11, "LAK": -1.36, "HSE06": -1.45, "r²SCAN with spin–orbit coupling": -4.01}], "agreement": {"margin": 0.05, "all methods": {"on_each_member's_sign": {"agree": 4, "disagree": 0}, "on_each_pair's_order": {"agree": 6, "disagree": 0}}, "PBEsol against r²SCAN": {"on_each_member's_sign": {"agree": 4, "disagree": 0}, "on_each_pair's_order": {"agree": 6, "disagree": 0}, "mean_difference": -0.0738, "mean_absolute_difference_as_percent_of_the_mean_size": 20.8, "mean_absolute_difference_in_changes_between_members_as_percent_of_their_mean_size": 14.0}, "LAK against r²SCAN": {"on_each_member's_sign": {"agree": 4, "disagree": 0}, "on_each_pair's_order": {"agree": 6, "disagree": 0}, "mean_difference": 0.0692, "mean_absolute_difference_as_percent_of_the_mean_size": 16.7, "mean_absolute_difference_in_changes_between_members_as_percent_of_their_mean_size": 13.1}, "HSE06 against r²SCAN": {"on_each_member's_sign": {"agree": 4, "disagree": 0}, "on_each_pair's_order": {"agree": 6, "disagree": 0}, "mean_difference": 0.118, "mean_absolute_difference_as_percent_of_the_mean_size": 29.8, "mean_absolute_difference_in_changes_between_members_as_percent_of_their_mean_size": 24.2}, "r²SCAN with spin–orbit coupling against r²SCAN": {"on_each_member's_sign": {"agree": 4, "disagree": 0}, "on_each_pair's_order": {"agree": 6, "disagree": 0}, "mean_difference": -0.751, "mean_absolute_difference_as_percent_of_the_mean_size": 106.7, "mean_absolute_difference_in_changes_between_members_as_percent_of_their_mean_size": 128.3}}}, {"quantity": "the mean weak-field Hall coefficient at 295 K, for the phonons' own scattering, in 1e-10 m³/C", "methods_and_checks": ["Plane-wave PAW DFT, on perfect crystals at zero pressure, some of which may really be disordered, or stable only at another pressure or temperature. The main method is r²SCAN. The linearised Boltzmann equation was solved at 295 K, at each functional's own 0 K lattice and without spin–orbit coupling, with harmonic phonons and their couplings from density-functional perturbation theory. It leaves out thermal expansion, anharmonicity, defects and all other scattering. The mean is a third of the Hall tensor's trace, and is negative for electrons. Our Hall coefficients missed their lab check, which was fixed beforehand for equal paths. In 15 nonmagnetic compounds at room temperature, two of them silicides and none an aluminide, the main method's differed from the measured ones by a median 59%, with one sign wrong, and 5 of 14 elements' signs were wrong too. For equal times the compounds' differed by 57%, with no sign wrong. With the phonons' own scattering they differed by 39%, with no sign wrong, in the 14 that gave a value. Most of the measurements are of films or were read off figures, and three doubtful ones were left out. Other studies of three of our worst misses, which we looked for only afterwards, differ from those used by up to tenfold and lie nearer to ours, so these figures may overstate our errors up to twofold."], "members": [{"member": "Ti2Pd (I4/mmm)", "note": "In HSE06 the program warned of a possible lower state, with a gap or unpaired spins, though true metals can get that warning too. None was searched for.", "r²SCAN": 0.404, "PBEsol": 0.307, "RPBE": 0.267}, {"member": "Zr2Pd (I4/mmm)", "note": "In HSE06 the program warned of a possible lower state, with a gap or unpaired spins, though true metals can get that warning too. None was searched for.", "r²SCAN": 0.79, "PBEsol": 0.841, "RPBE": 0.686}, {"member": "Hf2Pd (I4/mmm)", "note": "In HSE06 the program warned of a possible lower state, with a gap or unpaired spins, though true metals can get that warning too. None was searched for.", "r²SCAN": 1.0, "PBEsol": 1.03, "RPBE": 0.885}, {"member": "PdBi2 (I4/mmm)", "note": "Dispersion may matter to its structure, and was left out, so any weakly bound layers or chains may lie too far apart. Its lattice has imaginary harmonic phonons at 295 K in r²SCAN, of up to 1i meV. Whether the real crystal keeps this structure wasn't calculated. There's no value in r²SCAN.", "PBEsol": -0.913, "RPBE": -0.911}], "agreement": {"margin": 0.05, "all methods": {"on_each_member's_sign": {"agree": 4, "disagree": 0}, "on_each_pair's_order": {"agree": 6, "disagree": 0}}, "RPBE against PBEsol": {"on_each_member's_sign": {"agree": 4, "disagree": 0}, "on_each_pair's_order": {"agree": 6, "disagree": 0}, "mean_difference": -0.0845, "mean_absolute_difference_as_percent_of_the_mean_size": 11.1, "mean_absolute_difference_in_changes_between_members_as_percent_of_their_mean_size": 9.1}, "r²SCAN against PBEsol": {"on_each_member's_sign": {"agree": 3, "disagree": 0}, "on_each_pair's_order": {"agree": 3, "disagree": 0}, "mean_difference": 0.00533, "mean_absolute_difference_as_percent_of_the_mean_size": 8.2, "mean_absolute_difference_in_changes_between_members_as_percent_of_their_mean_size": 20.5}}}, {"quantity": "the transverse magnetoresistance at 295 K, in 10 T and for a path of 10 nm, in %", "methods_and_checks": ["Plane-wave PAW DFT, on perfect crystals at zero pressure, some of which may really be disordered, or stable only at another pressure or temperature. The main method is r²SCAN. Every method takes the main one's 0 K lattice. The transport is semiclassical, and the scattering isn't calculated: all states are assumed to have equal paths. It's a mean over three axes at right angles, and has no lab check."], "members": [{"member": "Ti2Pd (I4/mmm)", "note": "In HSE06 the program warned of a possible lower state, with a gap or unpaired spins, though true metals can get that warning too. None was searched for.", "r²SCAN": 0.5, "PBEsol": 0.51, "LAK": 0.52, "HSE06": 0.55, "r²SCAN with spin–orbit coupling": 0.48}, {"member": "Zr2Pd (I4/mmm)", "note": "In HSE06 the program warned of a possible lower state, with a gap or unpaired spins, though true metals can get that warning too. None was searched for.", "r²SCAN": 0.64, "PBEsol": 0.71, "LAK": 0.61, "HSE06": 0.56, "r²SCAN with spin–orbit coupling": 0.64}, {"member": "Hf2Pd (I4/mmm)", "note": "In HSE06 the program warned of a possible lower state, with a gap or unpaired spins, though true metals can get that warning too. None was searched for.", "r²SCAN": 0.56, "PBEsol": 0.6, "LAK": 0.59, "HSE06": 0.54, "r²SCAN with spin–orbit coupling": 0.5}, {"member": "PdBi2 (I4/mmm)", "note": "Dispersion may matter to its structure, and was left out, so any weakly bound layers or chains may lie too far apart. Its lattice has imaginary harmonic phonons at 295 K in r²SCAN, of up to 1i meV. Whether the real crystal keeps this structure wasn't calculated.", "r²SCAN": 1.2, "PBEsol": 1.2, "LAK": 1.2, "HSE06": 1.2, "r²SCAN with spin–orbit coupling": 1.1}], "agreement": {"margin": 0.01, "all methods": {"on_each_member's_sign": {"agree": 4, "disagree": 0}, "on_each_pair's_order": {"agree": 4, "disagree": 0, "too_close_to_tell": 2}}, "PBEsol against r²SCAN": {"on_each_member's_sign": {"agree": 4, "disagree": 0}, "on_each_pair's_order": {"agree": 6, "disagree": 0}, "mean_difference": 0.03, "mean_absolute_difference_as_percent_of_the_mean_size": 4.1, "mean_absolute_difference_in_changes_between_members_as_percent_of_their_mean_size": 11.0}, "LAK against r²SCAN": {"on_each_member's_sign": {"agree": 4, "disagree": 0}, "on_each_pair's_order": {"agree": 6, "disagree": 0}, "mean_difference": 0.005, "mean_absolute_difference_as_percent_of_the_mean_size": 2.8, "mean_absolute_difference_in_changes_between_members_as_percent_of_their_mean_size": 9.2}, "HSE06 against r²SCAN": {"on_each_member's_sign": {"agree": 4, "disagree": 0}, "on_each_pair's_order": {"agree": 4, "disagree": 0, "too_close_to_tell": 2}, "mean_difference": -0.0125, "mean_absolute_difference_as_percent_of_the_mean_size": 5.2, "mean_absolute_difference_in_changes_between_members_as_percent_of_their_mean_size": 18.8}, "r²SCAN with spin–orbit coupling against r²SCAN": {"on_each_member's_sign": {"agree": 4, "disagree": 0}, "on_each_pair's_order": {"agree": 6, "disagree": 0}, "mean_difference": -0.045, "mean_absolute_difference_as_percent_of_the_mean_size": 6.2, "mean_absolute_difference_in_changes_between_members_as_percent_of_their_mean_size": 15.6}}}]}